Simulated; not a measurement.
{"formula": "Li2CrS3", "space_group": "C2/c", "property": "plasma frequency and Fermi velocity", "method": {"name": "r²SCAN", "program": "The DFT code and BoltzTraP2 26.3.1", "known_error": "In our tests on 28 metals, its plasma frequencies missed the measured ones by 13% in the median and were mostly too high, most of all in the magnets Fe and FeSn, at 1.7 and 2.6 times the measured."}, "notes": ["BoltzTraP2 interpolated the bands from 455 irreducible k-points. The sums over the Fermi surface are at 300 K, without spin–orbit coupling. The plasma frequency is Drude's, unscreened. All electrons are taken to have one mean free path λ, which isn't calculated. Correlations that make electrons heavier are left out.", "These are the figures of the magnetic order that is given, and can change much with that order.", "The remaining notes are on the crystal's structure and ground state.", "Without a U, r²SCAN can turn an insulating sulfide or selenide with moments into a metal, as r²SCAN did GaV₄S₈ in our tests, though most such metals had no gap in HSE06 either.", "r²SCAN can give a metal moments that are too large, or that the real one lacks, and can choose the wrong order."], "values": {"plasma_frequency_eV": 0.85, "rms_fermi_velocity_1e5_m_per_s": 1.48, "resistivity_times_mean_free_path_1e-16_ohm_m2": 115, "lowest_plasma_frequency_eV": 0.79, "highest_plasma_frequency_eV": 0.94, "resistivity_times_mean_free_path_along_best_axis_1e-16_ohm_m2": 105, "resistivity_times_mean_free_path_along_worst_axis_1e-16_ohm_m2": 127, "spin_polarisation_of_current_percent": 83}, "structure": {"cell": {"a": 6.106, "b": 10.56, "c": 11.945, "beta": 100.03}, "sites": [["Li", "4c", 0.25, 0.25, 0], ["Li", "4e", 0, 0.5813, 0.25], ["Li", "8f", 0.2354, 0.4223, 0.4999], ["Cr", "4e", 0, 0.2498, 0.25], ["Cr", "4e", 0, 0.9169, 0.25], ["S", "8f", 0.102, 0.0841, 0.1354], ["S", "8f", 0.1414, 0.2361, 0.6359], ["S", "8f", 0.1397, 0.4053, 0.1347]], "relaxed_in": "r²SCAN", "starting_structure": "a calculated one from the Materials Project"}, "ground_state": {"method": "r²SCAN", "program": "dft", "energy_above_hull_meV_per_atom": 116, "magnetic_order": "ferromagnetic"}, "notes_on_the_results": {"notes": ["The plasma frequency is 0.94 eV at 10° from c, 0.80 along b and 0.79 at 10° from the normal to the bc plane, with a root mean square of 0.85.", "The resistivity times λ is 105 × 10⁻¹⁶ Ω m² at 10° from [10−1], 114 along b and 127 at 26° from [101], with a harmonic mean of 115.", "The mean plasma frequency is 0.81 eV for the majority spin and 0.25 eV for the minority spin, which add in squares. In these sums the two spins have 0.18 and 0.02 states per eV and atom, with root-mean-square velocities of 1.48 and 1.41 × 10⁵ m/s. With one relaxation time, the current's spin polarisation is 83%, in favour of the majority spin."]}, "run_times": {"this_property": ["r²SCAN single point with band energies, 6 runs (24 atoms, 256 k-points, spin-polarised): from 66 s (bands at 65 k-points) to 1.9 min (bands at 320 k-points) on 16 vCPUs (Intel Xeon), summing to 8.6 min.", "BoltzTraP2, band interpolation and Boltzmann transport, 3 runs (24 atoms): from 4 s (15 bands, 65 irreducible k-points) to 7 s (16 bands, 455 irreducible k-points) on 4 vCPUs (AMD EPYC), summing to 16 s.", "Together these used 2.3 vCPU-hours."]}}